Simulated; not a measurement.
{"formula": "Ga27As26N", "space_group": "P1", "property": "point defect", "of": {"defect": "As on N's site"}, "method": {"name": "HSE06 supercell at one k-point, with the atoms held where r²SCAN left them after a search in PBEsol, and corrected for its size", "program": "VASP 6.6.1, with our DFT code for the band gap and the permittivities, and pydefect 0.10.1 for the correction", "known_error": "This sort of defect wasn't checked systematically, but donors' levels deeper than 0.1 eV were 0.3 eV from measured ones on average, and anion vacancies' 0.5 eV."}, "notes": ["VASP then ran HSE06 on one of the defect's structures and on the perfect cell, with the atoms held. Those are the states that were stable in r²SCAN or might become so, and the hybrid hasn't tested any other charge. The valence-band top is the perfect cell's highest level, moved by r²SCAN's step from its k-point to the true top, and the gap of 1.1 eV is HSE06's by our DFT code.", "But for a few atoms, the crystal's cell is nearly 27 copies of a smaller one. The smaller cell's bands and phonon branches are folded into this one's zone, so a gap may be direct, or a state or mode lie at Γ, only by that folding.", "An electron that might trap itself beside it wasn't sought. Only the nearest neighbours are listed, so longer bonds may be left out."], "values": {"host_band_gap_eV": 1.07, "stable_charges": [0], "transition_levels": []}, "structure": {"cell": {"a": 6.882, "b": 13.181, "c": 14.335, "alpha": 67.9, "beta": 85.42, "gamma": 85.01}, "sites": [["Ga", "1a", 0, 0, 0], ["Ga", "1a", 0.0177, 0.1609, 0.4059], ["Ga", "1a", 0.0405, 0.0774, 0.6989], ["Ga", "1a", 0.1148, 0.2237, 0.1156], ["Ga", "1a", 0.1475, 0.2975, 0.8168], ["Ga", "1a", 0.1812, 0.3713, 0.5194], ["Ga", "1a", 0.2198, 0.4449, 0.2231], ["Ga", "1a", 0.2599, 0.5225, 0.9256], ["Ga", "1a", 0.2938, 0.5942, 0.6295], ["Ga", "1a", 0.3386, 0.6636, 0.334], ["Ga", "1a", 0.3704, 0.7435, 0.0373], ["Ga", "1a", 0.4067, 0.8224, 0.7366], ["Ga", "1a", 0.4372, 0.8952, 0.4421], ["Ga", "1a", 0.482, 0.9686, 0.1477], ["Ga", "1a", 0.5194, 0.041, 0.8449], ["Ga", "1a", 0.573, 0.1292, 0.5289], ["Ga", "1a", 0.605, 0.1901, 0.2831], ["Ga", "1a", 0.6293, 0.2587, 0.9705], ["Ga", "1a", 0.6667, 0.3339, 0.6692], ["Ga", "1a", 0.7044, 0.3786, 0.3759], ["Ga", "1a", 0.7416, 0.4822, 0.0754], ["Ga", "1a", 0.7755, 0.5571, 0.7779], ["Ga", "1a", 0.8087, 0.6281, 0.4793], ["Ga", "1a", 0.8485, 0.6998, 0.1887], ["Ga", "1a", 0.8888, 0.7797, 0.8882], ["Ga", "1a", 0.9213, 0.8525, 0.5898], ["Ga", "1a", 0.9612, 0.9253, 0.2972], ["As", "1a", 0.0252, 0.804, 0.0298], ["As", "1a", 0.0615, 0.8817, 0.7291], ["As", "1a", 0.0897, 0.9627, 0.4333], ["As", "1a", 0.1371, 0.0294, 0.1391], ["As", "1a", 0.1745, 0.1032, 0.8408], ["As", "1a", 0.2103, 0.1797, 0.5378], ["As", "1a", 0.2466, 0.2488, 0.259], ["As", "1a", 0.2868, 0.3262, 0.9562], ["As", "1a", 0.3226, 0.3991, 0.6586], ["As", "1a", 0.368, 0.4664, 0.363], ["As", "1a", 0.3983, 0.5482, 0.066], ["As", "1a", 0.4342, 0.6257, 0.7666], ["As", "1a", 0.4671, 0.6983, 0.4716], ["As", "1a", 0.5096, 0.7718, 0.1768], ["As", "1a", 0.5456, 0.8452, 0.8783], ["As", "1a", 0.5833, 0.927, 0.577], ["As", "1a", 0.6216, 0.9983, 0.2883], ["As", "1a", 0.6572, 0.0671, 0.9875], ["As", "1a", 0.6947, 0.1435, 0.6832], ["As", "1a", 0.7669, 0.2855, 0.1136], ["As", "1a", 0.8032, 0.3612, 0.8104], ["As", "1a", 0.836, 0.4308, 0.5079], ["As", "1a", 0.8742, 0.5021, 0.2193], ["As", "1a", 0.9155, 0.5848, 0.917], ["As", "1a", 0.9494, 0.6567, 0.6188], ["As", "1a", 0.9932, 0.7295, 0.3248], ["N", "1a", 0.7264, 0.2146, 0.3984]], "relaxed_in": "r²SCAN", "starting_structure": "a calculated one from the Open Quantum Materials Database"}, "ground_state": {"method": "r²SCAN", "program": "our DFT code", "energy_above_hull_meV_per_atom": 28, "magnetic_order": "none"}, "notes_on_the_results": {"notes": ["Charges from +2 to −2 were calculated, in a supercell of 108 atoms whose images lie 13.8 Å apart. There, at one mean-value k-point, away from Γ, VASP relaxed 17 defect structures with PBEsol, and then, with r²SCAN, the best at each charge that the defect held. A relaxation stops, often at its first step in the second functional, once it is predicted to gain under 4 meV more in the first or 8 meV in the second, and that gain is counted. One that runs out of steps may have up to 50 meV left. The size correction (after Kumagai and Oba) uses a static permittivity of 14.1.", "The defect is neutral at every Fermi level, with no level found in the gap. No positive state was found to be stable in the gap. No negative state was found to be stable in the gap.", "Counting from the valence-band top, the study from r²SCAN's energies, in the same gap, has no level in the gap.", "At a charge of 0, it has 4 Ga at 2.43 Å, where N had 4 Ga at 2.05 Å.", "The remaining notes are on the crystal's structure and ground state.", "At its size, the gap in r²SCAN is typically 20 to 40% too narrow, by our tests, and can be under half the real one."]}, "run_times": {"this_property": ["Our DFT code, r²SCAN single point (54 atoms, 12 k-points): 3.2 min on 4 vCPUs (Intel Xeon Platinum 8375C).", "Our DFT code, HSE06 single point (54 atoms, 4 k-points): 11 min on 32 vCPUs (AMD EPYC).", "Our DFT code, r²SCAN single point with band energies (54 atoms, 20 k-points, bands at 4 k-points): 61 s on 16 vCPUs (AMD EPYC).", "Our DFT code, r²SCAN DFPT Γ-point phonons, permittivity and Born charges with their ground state (54 atoms, 36 k-points, further k-points of its own for the field's response): 2.4 h on 16 vCPUs (AMD EPYC).", "pydefect, finite-size charge corrections, 15 runs: 2 to 3 s each on 4 vCPUs, summing to 32 s.", "Its runs, timed or not, include those on the perfect crystal, and the semilocal search for the defect's structures."]}}